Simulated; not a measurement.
{"formula": "NiIr", "space_group": "I4_1/amd", "property": "phonon-limited electrical resistivity", "method": {"name": "An attempt at harmonic phonons and their coupling to each spin's electrons by linear response in PBEsol, without spin–orbit coupling", "program": "dft", "known_error": "It leaves out magnons and disorder of the spins, and in our tests it gave 0.24 to 0.79 times the measured resistivities of seven magnets that are ordered at 300 K, and Fe's current a polarisation of 21%, against 77% measured in a film (arXiv:2412.20531)."}, "notes": ["It's in PBEsol since we don't run r²SCAN's linear response on magnets."], "caution": "The crystal's structure or ground state is in some doubt; see the notes after the results.", "structure": {"origin_choice": 2, "cell": {"a": 3.636, "c": 7.491}, "sites": [["Ni", "4a", 0, 0.75, 0.125], ["Ir", "4b", 0, 0.25, 0.375]], "relaxed_in": "r²SCAN", "starting_structure": "a calculated one from the Alexandria database"}, "values": {"resistivity_300K_microohm_cm": null}, "ground_state": {"method": "r²SCAN", "program": "dft", "energy_above_hull_meV_per_atom": 0, "magnetic_order": "antiferromagnetic", "kind_of_order_is_decided_in_this_method": false}, "notes_on_the_results": {"notes": ["No value is given. PBEsol loses its moments, so the response would be of another state than the ground state's. Either state may be the real one.", "The remaining notes are on the crystal's structure and ground state.", "The magnetic order is undecided, since the lowest states are too close to rank with confidence. Only some starts reach its moments, and DFT often gives such a metal moments that the real one lacks, so this one's may not be real.", "The moments vanish in a run with spin–orbit coupling, so the magnetic order that is given may exist only without it."]}, "run_times": {"this_property": ["PBEsol single point, 2 runs (8 atoms): 10 s (98 k-points, spin-polarised) and 28 s (980 k-points) on 4 vCPUs (Intel Xeon).", "PBEsol single point (8 atoms, 980 k-points, spin-polarised): 10 s on 16 vCPUs (Intel Xeon).", "PBEsol relaxation (8 atoms, 400 k-points, 5 steps): 6 s on 16 vCPUs (Intel Xeon).", "Together these used 6.8 vCPU-minutes."]}}